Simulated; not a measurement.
{"formula": "C9H15CoNO7P2", "space_group": "Cc", "property": "Bader charges", "method": {"name": "r²SCAN+rVV10, with Bader's analysis of the density", "program": "our DFT code", "known_error": "In our tests on over 100 crystals, our DFT code's and VASP's mean charges of an element differed by 0.01 e in the median, and by about 0.3 e at most, in perchlorates, where our DFT code's match a calculation with all the electrons."}, "notes": ["Sites are numbered by element in the order of the structure's list, and are given only where an element's atoms differ by 0.05 e or more.", "A Bader charge is not an oxidation state: in a salt it's usually smaller, and in an alloy it also counts how the atoms share the space.", "Our own script averages the atoms' charges, and gives any maximum of the density on a bond between two like atoms of a non-metal or metalloid to those atoms.", "The remaining notes are on the crystal's structure and ground state.", "Without a U, the gap in r²SCAN+rVV10 of a compound with moments on an open d shell can be several times too narrow.", "r²SCAN+rVV10 can choose the wrong magnetic order, or give one to a crystal that really has none."], "values": {"mean_charges_e": {"N": -1.05, "H": 0.22, "Co": 1.44, "C": -0.07, "P": 3.65, "O": -1.47}, "charges_of_unlike_sites_e": {"H1": 0.04, "H2": 0.06, "H3": 0.07, "H4": 0.62, "H5": 0.65, "H6": 0.67, "H7": 0.07, "H8": 0.07, "H9": 0.06, "H10": 0.08, "H11": 0.67, "H12": 0.06, "H13": 0.04, "H14": 0.05, "H15": 0.07, "C1": -0.05, "C2": -0.36, "C3": -0.31, "C4": -0.06, "C5": 0.3, "C6": -0.05, "C7": -0.02, "C8": -0.04, "C9": -0.05, "P1": 3.62, "P2": 3.68, "O1": -1.25, "O2": -1.51, "O3": -1.49, "O4": -1.48, "O5": -1.51, "O6": -1.53, "O7": -1.53}, "mean_basin_volumes_Å3": {"N": 8.5, "H": 5.1, "Co": 9.4, "C": 10.7, "P": 3.5, "O": 16.2}}, "structure": {"cell": {"a": 8.457, "b": 26.072, "c": 6.16, "beta": 113.33}, "sites": [["N", "4a", 0.004, 0.1169, -0.0002], ["H", "4a", 0.0231, 0.2296, 0.7016], ["H", "4a", 0.0563, 0.1538, 0.3329], ["H", "4a", 0.0689, 0.3208, 0.8178], ["H", "4a", 0.0629, 0.4521, 0.2747], ["H", "4a", 0.0661, 0.4441, 0.0253], ["H", "4a", 0.1031, 0.405, 0.7124], ["H", "4a", 0.1336, 0.1358, 0.7836], ["H", "4a", 0.1581, 0.0942, 0.347], ["H", "4a", 0.2469, 0.1539, 0.0842], ["H", "4a", 0.2525, 0.3563, 0.3827], ["H", "4a", 0.2563, 0.0269, 0.6839], ["H", "4a", 0.293, 0.2949, 0.7001], ["H", "4a", 0.3428, 0.204, 0.8211], ["H", "4a", 0.3518, 0.3481, 0.1832], ["H", "4a", 0.475, 0.1451, 0.622], ["Co", "4a", 0.4023, 0.4606, 0.3501], ["C", "4a", 0.0101, 0.2954, 0.9036], ["C", "4a", 0.0386, 0.1154, 0.2539], ["C", "4a", 0.1657, 0.1243, 0.966], ["C", "4a", 0.357, 0.2697, 0.6201], ["C", "4a", 0.3708, 0.3442, 0.3682], ["C", "4a", 0.3827, 0.2183, 0.6852], ["C", "4a", 0.4082, 0.2893, 0.4468], ["C", "4a", 0.4577, 0.1855, 0.5754], ["C", "4a", 0.4856, 0.2561, 0.3402], ["P", "4a", 0.2852, 0.0636, 0.0151], ["P", "4a", 0.3762, 0.4214, 0.8063], ["O", "4a", 0.1378, 0.4436, 0.1951], ["O", "4a", 0.1643, 0.0217, 0.0285], ["O", "4a", 0.2106, 0.387, 0.711], ["O", "4a", 0.3305, 0.0544, 0.7921], ["O", "4a", 0.3488, 0.4699, 0.6553], ["O", "4a", 0.4366, 0.4317, 0.066], ["O", "4a", 0.4521, 0.0686, 0.229]], "relaxed_in": "r²SCAN+rVV10", "starting_structure": "a measured one from the Crystallography Open Database"}, "ground_state": {"method": "r²SCAN+rVV10", "program": "our DFT code", "energy_above_hull_meV_per_atom": 136, "magnetic_order": "antiferromagnetic"}, "run_times": {"this_property": ["Our DFT code, r²SCAN+rVV10 single point with Bader charges (70 atoms, 72 k-points, spin-polarised): 7.0 min on 16 vCPUs (AMD EPYC)."]}}